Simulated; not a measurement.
{"formula": "Ca3Pd", "space_group": "Cmcm", "property": "relaxed structure and formation energy", "method": {"name": "r²SCAN", "program": "dft", "known_error": "On layered and molecular crystals in our tests, it missed measured formation enthalpies by 0.09 eV per atom on average, and without dispersion forces made volumes 4% too large. Its competing phases and elements may have used any of our builds. Put on one zero, their energies agreed within 0.13 meV per atom in nine of ten, but about one magnetic run in fifty ended in another state."}, "notes": ["A learned potential took the relaxation's first steps, and DFT finished it. No distortion of lower symmetry was looked for, except any that an order of spins or orbitals brings, so the crystal may be unstable against one.", "The hull is built from a list of measured and predicted phases of these elements, in the same method. Most of those were relaxed by a learned potential and then loosely by DFT, which in a few left the potential's cell as it was.", "In our tests the cohesive energies of 22 transition metals missed by 0.4 eV per atom on average, and a compound carries its elements' errors in proportion.", "The states at the Fermi level are averaged over about 0.1 eV.", "A label such as Ca1 counts that element's sites, in the structure's order.", "The formation energy is relative to fcc Ca and fcc Pd (ferromagnetic in r²SCAN, unlike the real metal; the moments lower that metal by about 10 meV per Pd atom)."], "caution": "Some of these results are doubtful; see the notes after them.", "values": {"formation_energy_eV_per_atom": -0.416, "energy_above_hull_meV_per_atom": 7, "cohesive_energy_eV_per_atom": 3.0, "band_gap_eV": 0.0, "states_at_fermi_level_per_eV_per_atom": 0.54, "unenhanced_sommerfeld_coefficient_mJ_per_K2_per_mol_of_atoms": 1.27, "density_g_per_cm3": 2.97, "volume_Å3_per_atom": 31.67, "magnetic_order": "none", "dimensions_of_bonding": 2, "is_polar": false, "nearest_neighbours_Å": {"Ca–Pd": 2.94}, "neighbours": {"Ca1": "2 Pd at 2.94 Å (87° apart) and 4 Ca at 3.77 Å", "Ca2": "3 Pd (2 at 3.02 and 1 at 3.32 Å) and 5 Ca (1 at 3.52, 2 at 3.59 and 2 at 3.77 Å)", "Pd": "8 Ca (2 at 2.94, 4 at 3.02 and 2 at 3.32 Å)"}, "lowest_mixture_of_other_formulas": [{"formula": "Ca5Pd2", "space_group": "C2/c", "share_of_atoms": 0.7, "formation_energy_eV_per_atom": -0.484, "structure_is_from": "the Materials Project"}, {"formula": "Ca5Pd", "space_group": "Pnma", "share_of_atoms": 0.3, "formation_energy_eV_per_atom": -0.283, "structure_is_by_analogy": true}], "energy_above_that_mixture_meV_per_atom": 7}, "structure": {"cell": {"a": 4.058, "b": 12.953, "c": 9.639}, "sites": [["Ca", "4c", 0, 0.0812, 0.25], ["Ca", "8f", 0, 0.3528, 0.0676], ["Pd", "4c", 0, 0.7459, 0.25]], "relaxed_in": "r²SCAN", "before_relaxation": {"source": "a calculated one from the Alexandria database", "space_group": "Cmcm", "cell": {"a": 4.083, "b": 12.796, "c": 9.616}, "sites": [["Ca", "4c", 0, 0.0773, 0.25], ["Ca", "8f", 0, 0.3537, 0.0656], ["Pd", "4c", 0, 0.7462, 0.25]]}}, "notes_on_the_results": {"notes": ["The strongest bonds, judged by their lengths, form layers, and the shortest contact between those is Ca–Ca at 4.00 Å.", "Another structure of this formula, one from the Materials Project in space group Pnma, lies 7 meV per atom below the crystal. That structure has a formation energy of −0.424 eV per atom and 31.5 Å³ per atom, and is listed with 16 atoms in its primitive cell. On its own mesh of k-points, that structure's gap is zero in r²SCAN. The Materials Project or the COD lists a sample in that space group.", "No lower state came from starting with parallel or opposed spins.", "The Ca–Ca contact of 4.00 Å isn't counted as a bond, but is at most 5% longer than the bonds in Ca metal, so the crystal's bonding may well be three-dimensional after all."]}, "run_times": {"relaxation_and_ground_state": ["The learned potential PET-MAD, first guess at the structure, which DFT may not use (8 atoms): 13 s on 4 vCPUs (AMD EPYC).", "r²SCAN single point, 7 runs (8 atoms): from 8 s (144 k-points, light settings) to 49 s (144 k-points, spin-polarised, light settings) on 4 vCPUs (AMD EPYC), summing to 3.9 min.", "r²SCAN single point, 3 runs (spin-polarised, light settings): from 16 s to 26 s (both of those: 8 atoms, 144 k-points) on 16 vCPUs (AMD EPYC), summing to 58 s.", "r²SCAN relaxation, 2 runs (8 atoms): 11 s (162 k-points, 5 steps) and 15 s (400 k-points, 4 steps) on 16 vCPUs (AMD EPYC).", "r²SCAN single point with band energies (8 atoms, 160 k-points, bands at 168 k-points): 10 s on 16 vCPUs (AMD EPYC).", "Together these used 41 vCPU-minutes."]}}